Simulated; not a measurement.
{"formula": "Na4Mg(SCN)6", "space_group": "P-31c", "property": "refractive index and optical absorption", "method": {"name": "r²SCAN by independent particles, moved to HSE06's gap, without excitons, local fields, phonons or spin–orbit coupling", "program": "dft", "known_error": "In our tests on 54 crystals with direct gaps over 1.2 eV, it missed the refractive index measured below the gap by 3% on average, while Abbe numbers were about a quarter too high, and absorption near the edge was often only half the measured."}, "notes": ["Local fields, which are strong in a molecule or a molecular ion, would lower the index most along its bonds, and can halve the birefringence.", "Coordinates of k are in the reciprocal axes of the conventional cell.", "The remaining notes are on the crystal's structure and ground state.", "The gap in r²SCAN is typically 20 to 30% too narrow, by our tests."], "structure": {"cell": {"a": 8.609, "c": 13.839}, "sites": [["Na", "2b", 0, 0, 0], ["Na", "2c", "1/3", "2/3", 0.25], ["Na", "4f", "1/3", "2/3", 0.5252], ["Mg", "2d", "2/3", "1/3", 0.25], ["C", "12i", 0.0036, 0.3438, 0.1356], ["N", "12i", 0.1309, 0.4695, 0.6565], ["S", "12i", 0.1608, 0.3529, 0.3918]], "relaxed_in": "r²SCAN", "starting_structure": "a measured one from the Crystallography Open Database"}, "values": {"refractive_index_at_long_wavelengths": 1.79, "electronic_permittivity": 3.22, "refractive_index_at_589_nm": 1.84, "refractive_index_at_589_nm_by_polarisation": {"across c": 1.93, "along c": 1.63}, "birefringence_at_long_wavelengths": 0.271, "birefringence_at_589_nm": 0.301, "abbe_number": 24, "onset_of_direct_absorption_at_1_per_μm_eV": 5.52, "onset_above_band_gap_eV": 0.11, "onset_of_direct_absorption_at_10_per_μm_eV": 5.65, "direct_absorption_at_589_nm_per_μm": 0, "efficiency_of_an_ideal_solar_cell_0.5_μm_thick_by_direct_absorption_percent": 0.0}, "ground_state": {"method": "r²SCAN", "program": "dft", "energy_above_hull_meV_per_atom": 93, "magnetic_order": "none"}, "notes_on_the_results": {"notes": ["Every transition is moved up by 0.56 eV, which makes the least direct gap 5.46 eV, as in HSE06. The band gap in HSE06 is 5.41 eV, and without phonons nothing is absorbed between the two.", "The transition across r²SCAN's least direct gap, at a point near k = (0.66, −0.31, 0.44), is forbidden or nearly so: its Kane energy 2|p|²/m is under 0.01 eV. The first transition at that point whose mean Kane energy is 1 eV or more lies 0.37 eV higher.", "The polarisations' onsets lie close together: their spread, from where one reaches 1 per μm to where all do, is 0.01 eV.", "Up to 12 eV, the mean ε₂, smoothed by 0.1 eV, has peaks of 9.6 at 6.4 eV and 3.3 at 11.7 eV.", "The onsets share the error of HSE06's gap. In our tests on crystals other than halides to which it gave 4 to 6 eV, HSE06 missed 14 measured band gaps by 0.4 eV on average, nearly always too narrow, and 28 edges of absorption by as much, either way."]}, "run_times": {"this_property": ["HSE06 single point with band energies (46 atoms, 12 k-points, bands at 5 k-points): 91 s on 32 vCPUs (Intel Xeon).", "r²SCAN single point with independent-particle optics (46 atoms, 32 k-points, 308 bands, k·p interpolation between the k-points): 60 s on 16 vCPUs (AMD EPYC).", "r²SCAN single point with independent-particle optics (46 atoms, 32 k-points, 1 k-point for the optics, 101 empty bands): 24 s on 16 vCPUs (AMD EPYC).", "Together these used 71 vCPU-minutes."]}}